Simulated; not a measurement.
{"formula": "Na2B2Se7", "space_group": "C2/c", "property": "dielectric response", "method": {"name": "r²SCAN perturbation theory, at 0 K", "program": "dft", "known_error": "In our tests against measurements, in r²SCAN, electronic permittivities of main-group and closed-shell compounds were typically 4% too high (65 crystals), and static ones under 20 were 4% off (85, mostly measured at room temperature)."}, "notes": ["The indices and the reflectance, at normal incidence, hold well below the gap and above the vibrations, and the polarisability is by Clausius and Mossotti's relation. A single permittivity is a mean over directions, and the single index and the reflectance follow from the mean electronic permittivity. The principal indices are listed lowest first, and the birefringence is their spread.", "Tensors have x along a and y in the plane of a and b, and a Born tensor is that of the atom at its site's listed position, with a row for each direction of the field. An element's sites are numbered in the structure's order.", "The listed frequencies are harmonic, at Γ and transverse, with each degenerate set given once. Stability away from Γ wasn't calculated.", "The remaining notes are on the crystal's structure and ground state.", "The gap in r²SCAN is typically 20 to 30% too narrow, by our tests."], "values": {"static_permittivity": 11.6, "electronic_permittivity": 5.52, "ionic_permittivity": 6.05, "refractive_index": 2.35, "principal_refractive_indices": [2.074, 2.212, 2.714], "birefringence": 0.64, "reflectance_below_the_gap": 0.162, "electronic_polarisability_Å3_per_formula_unit": 37.9, "static_permittivity_tensor": [[11.5, 0, 1.2], [0, 8.34, 0], [1.2, 0, 14.8]], "electronic_permittivity_tensor": [[5.92, 0, 1.22], [0, 4.3, 0], [1.22, 0, 6.33]], "born_charges_e": [{"site": "Na", "mean": 1.35, "tensor": [[1.22, -0.05, 0.01], [-0.09, 1.4, -0.09], [-0.07, 0.08, 1.43]]}, {"site": "B", "mean": 1.02, "tensor": [[1.14, 0.13, 0.21], [0.05, 0.6, 0.35], [-0.05, 0.26, 1.32]]}, {"site": "Se1", "mean": -1.41, "tensor": [[-1.04, 0, -1.21], [0, -0.66, 0], [-0.67, 0, -2.54]]}, {"site": "Se2", "mean": -0.55, "tensor": [[-0.33, 0.14, -0.06], [0.06, -0.64, 0.02], [0.05, -0.1, -0.7]]}, {"site": "Se3", "mean": -0.34, "tensor": [[-0.92, -0.31, 0.74], [-0.12, -0.46, -0.4], [0.43, -0.78, 0.35]]}, {"site": "Se4", "mean": -0.77, "tensor": [[-0.59, -0.21, -0.29], [-0.13, -0.58, -0.27], [-0.03, 0.18, -1.13]]}], "infrared_active_frequencies_cm-1": [46, 58, 58, 65, 68, 71, 82, 91, 104, 105, 113, 118, 129, 144, 146, 158, 175, 201, 209, 230, 236, 245, 249, 279, 553, 587, 596, 640, 642, 678], "permittivity_that_each_adds": [0.21, 1.68, 0.44, 0.43, 0.14, 1.77, 0.24, 0.0, 0.19, 0.07, 0.1, 0.02, 0.03, 0.3, 0.21, 0.0, 0.0, 0.0, 0.02, 0.03, 0.0, 0.0, 0.03, 0.0, 0.08, 0.0, 0.01, 0.04, 0.01, 0.01], "other_optical_frequencies_cm-1": [35, 42, 50, 60, 63, 67, 71, 83, 84, 88, 99, 108, 114, 118, 119, 131, 146, 149, 151, 165, 182, 188, 222, 227, 253, 258, 279, 554, 582, 598, 629, 634, 662], "highest_polar_longitudinal_frequency_cm-1": 679}, "structure": {"cell": {"a": 14.981, "b": 6.766, "c": 11.95, "beta": 119.25}, "sites": [["Na", "8f", 0.1081, 0.2193, 0.0402], ["B", "8f", 0.1175, 0.2824, 0.3501], ["Se", "4e", 0, 0.4795, 0.25], ["Se", "8f", 0.0868, 0.003, 0.2753], ["Se", "8f", 0.1227, 0.3172, 0.5224], ["Se", "8f", 0.2378, 0.3886, 0.3323]], "relaxed_in": "r²SCAN", "starting_structure": "a measured one from the Crystallography Open Database"}, "ground_state": {"method": "r²SCAN", "program": "dft", "energy_above_hull_meV_per_atom": 0, "magnetic_order": "none"}, "notes_on_the_results": {"notes": ["Of the 6.05 that the ions add to the mean permittivity, 1.77 comes from the vibration at 71 cm⁻¹ (kinetic energy 68% Na and 31% Se) and 1.68 from that at 58 cm⁻¹ (91% Na). The lowest vibration that adds 0.1 or more is at 46 cm⁻¹ (89% Se), and adds 0.21. The polar vibrations' mean frequency, weighted by what each adds and taken over inverse squares, is 68 cm⁻¹.", "The lowest optical vibration's kinetic energy is 97% Se, and the highest one's 94% B.", "The structure's symmetry forbids piezoelectricity."]}, "run_times": {"this_property": ["r²SCAN DFPT Γ-point phonons, permittivity and Born charges with their ground state (22 atoms, 30 k-points, further k-points of its own for the field's response): 3.5 min on 16 vCPUs (Intel Xeon).", "r²SCAN DFPT Γ-point phonons with their ground state (22 atoms, 120 k-points): 6.3 min on 16 vCPUs (Intel Xeon).", "Together these used 2.6 vCPU-hours."]}}